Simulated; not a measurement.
{"formula": "ScZrAg4", "space_group": "P4/mmm", "property": "magnetic moments under pressure", "method": {"name": "r²SCAN, from cells of slightly less and more volume with the shape and atoms relaxed, at 0 K", "program": "dft", "known_error": "In our tests of r²SCAN on three strongly magnetic metals, the net moment's fall with pressure was within 12% of the measured one in two of them, but three times too small in YFe₂, and in 29 crystals whose d ln m/d ln V was 1 or more, another meta-GGA found no magnetic order in half, and typically differed by a factor of two in the rest."}, "notes": ["The remaining notes are on the crystal's structure and ground state.", "r²SCAN can give a metal moments that are too large, or that the real one lacks, and can choose the wrong order."], "caution": "The crystal's structure or ground state is in some doubt; see the notes after the results.", "values": {"log_moment_slope_with_log_volume": 0.68, "hydrostatic_bulk_modulus_GPa": 109}, "structure": {"cell": {"a": 3.539, "c": 8.961}, "sites": [["Sc", "1a", 0, 0, 0], ["Zr", "1d", 0.5, 0.5, 0.5], ["Ag", "2g", 0, 0, 0.3269], ["Ag", "2h", 0.5, 0.5, 0.1662]], "relaxed_in": "r²SCAN", "starting_structure": "a calculated one from the Open Quantum Materials Database"}, "ground_state": {"method": "r²SCAN", "program": "dft", "energy_above_hull_meV_per_atom": 16, "magnetic_order": "antiferromagnetic", "kind_of_order_is_decided_in_this_method": false}, "notes_on_the_results": {"notes": ["With 2% less and more volume (steps of 0.02 in ln V), and the shape and atoms relaxed, in the same magnetic order, the pressure changes by +2.29 and −2.07 GPa, which is a bulk modulus of 109 GPa. Each 1% of volume changes a by 0.35% and c by 0.30%.", "The integral of the spin density's size, which is 0.10 μB per atom, changes by −1.31% when squeezed and by +1.41% when stretched, so d ln m/d ln V is 0.68.", "The remaining notes are on the crystal's structure and ground state.", "The magnetic order is undecided, since the lowest states are too close to rank with confidence."]}, "run_times": {"this_property": ["r²SCAN relaxation in a fixed cell, 5 runs (12 atoms, 392 k-points, spin-polarised): from 26 s (1 step) to 42 s (3 steps) on 16 vCPUs (AMD EPYC), summing to 3.0 min."]}}